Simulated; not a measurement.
{"formula": "Zn2Sn2Sb3As", "space_group": "C2", "property": "effective masses", "method": {"name": "r²SCAN+rVV10 without spin–orbit coupling or phonons, as the bare bands' conductivity masses, averaged over each edge's carriers at 300 K", "program": "The DFT code and BoltzTraP2 26.3.1"}, "notes": ["A carrier's mass is the harmonic mean over directions.", "The distance to the next band is the least at one k-point, among the states within 0.1 eV of the edge.", "A density-of-states mass gives the effective density of states at 300 K, and can lie under the conductivity mass where a band isn't parabolic.", "Spin–orbit coupling on its heavy atoms can change the masses markedly.", "The remaining notes are on the crystal's structure and ground state.", "With spin–orbit coupling a gap in r²SCAN+rVV10 is usually too narrow, so it needn't be nearer the real one than the gap without."], "caution": "Some of these results are doubtful; see the notes after them.", "structure": {"cell": {"a": 13.812, "b": 6.175, "c": 6.168, "beta": 116.41}, "sites": [["Zn", "4c", 0.1188, 0, 0.8542], ["Sn", "4c", 0.1221, 0.5257, 0.3825], ["Sb", "2a", 0, 0.2393, 0], ["Sb", "4c", 0.2496, 0.2633, 0.7793], ["As", "2b", 0, 0.7845, 0.5]], "relaxed_in": "r²SCAN+rVV10", "starting_structure": "a calculated one from the Open Quantum Materials Database"}, "values": {"electron_mass_mₑ": 0.031, "electron_masses_by_direction_mₑ": {"at 19° from a": 0.024, "along b": 0.03, "at 19° from the normal to the ab plane": 0.044}, "electron_density_of_states_mass_mₑ": 0.024, "effective_density_of_conduction_states_at_300_K_per_cm3": 9.4e+16, "conduction_bottom_at": "Γ", "distance_to_the_next_conduction_band_eV": 0.73, "hole_mass_mₑ": 0.24, "hole_masses_by_direction_mₑ": {"at 19° from a": 0.13, "along b": 0.27, "at 19° from the normal to the ab plane": 0.86}, "hole_density_of_states_mass_mₑ": 0.48, "effective_density_of_valence_states_at_300_K_per_cm3": 8.4e+18, "valence_top_at": "Γ", "distance_to_the_next_valence_band_eV": 0.01}, "ground_state": {"method": "r²SCAN+rVV10", "program": "dft", "energy_above_hull_meV_per_atom": 11, "magnetic_order": "none"}, "notes_on_the_results": {"notes": ["Spin–orbit coupling may invert these bands, which would make these masses false.", "The gap of these bands, 0.14 eV, is well under HSE06's with spin–orbit coupling, 0.28, so a light band's mass is probably too light.", "The interpolation failed our checks on a uniform k-mesh of 245 points, so these masses are from one of 600, with any finer points near the band edges.", "The remaining notes are on the crystal's structure and ground state.", "In r²SCAN+rVV10, a gap as narrow as this crystal's is often half the real one, or less."], "on_the_method": {"known_error": "Spin–orbit coupling takes much of this crystal's gap, so these masses can be far off, which our tests don't cover."}}, "run_times": {"this_property": ["r²SCAN+rVV10 single point with band energies, 11 runs (8 atoms, 96 k-points): from 15 s (bands at 172 k-points) to 67 s (bands at 732 k-points) on 16 vCPUs, summing to 6.8 min.", "BoltzTraP2, band interpolation and Boltzmann transport (8 atoms, 5 bands, 587 irreducible k-points): 8 s on 4 vCPUs (AMD EPYC).", "BoltzTraP2, band interpolation and Boltzmann transport (8 atoms, 5 bands, 2,040 irreducible k-points): 2.5 min on 32 vCPUs (Intel Xeon).", "Together these used 3.1 vCPU-hours."]}}